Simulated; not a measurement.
{"film": "amorphous In–Ga–Zn oxide (In:Ga:Zn = 3:2:1)", "defect": "an oxygen vacancy", "method": "Plane-wave PAW DFT in VASP 6.6.1, with the potentials In_d, Ga_d_GW, Zn, O and H, at 450 eV, in a periodic amorphous cell of about 72 metal atoms, made self-consistent at the one k-point (¼, ¼, ¼). Each run begins with a rough one in PBEsol, which in a charged cell gives a BRMIX warning, as it starts from neutral atoms. Every run is a single point at a structure that r²SCAN relaxed in our DFT code, in a cell that a learned potential had quenched. A defect's structure is a minimum from a search about one site. It needn't be the lowest there, nor its charge the stable one. The cell has one defect for about 100 O, and a uniform background cancels any charge. Its O are matched to the perfect film's by the least movement, which also names any vacant site, and a distance from the defect is from the nearest of that site and its H. The O K edge is the absorption of X-rays by one O's 1s electron, in the dipole approximation, as the mean of three polarisations. The cell is made self-consistent, without spin, with a whole 1s electron or half of one taken from that O and from the cell, in the meta-GGA r²SCAN or LAK. With that density held, the empty levels are found at four special k-points. A line's energy is its level, plus the cost in total energy of the whole hole in the same functional, plus one constant for each method, which puts crystalline ZnO's highest peak at 537.6 eV, the median of seven published spectra, which span 1.1 eV. Lines are Gaussians, 1 eV wide at half height, and there are no vibrations or excitations of a second electron. Everything is for 528 to 548 eV. The edge is where the cross-section first reaches 0.25 Mb, the mean energy is weighted by it, and a peak is a maximum that stands out by 3% of the highest. An initial-state shift is the depth of r²SCAN's 1s level with no hole, less the mean in the perfect cell. For that, the levels of the half of the atoms that lie furthest from the defect are aligned with the perfect cell's. The O is the hydroxyl's, or at a vacancy the one within 4 Å whose level the vacancy changes most, up or down. It's compared with the O at the same site of the perfect film. A film's spectrum would be the mean over all its O. In, Ga and Zn count as bonded to O within 2.65, 2.35 and 2.5 Å, and to H within 2.45, 2.2 and 2.25, and H to O within 1.3.", "film's_making": "The film is modelled by 8 cubic, periodic and stoichiometric cells of 174 atoms, with no surface and no hydrogen of their own. A learned potential cooled each from a melt, at 10 K/ps from 1,900 to 700 K, at no pressure. r²SCAN relaxed the cells to zero pressure, though a cube keeps a shear stress of about 1 GPa, and aged them: it put a vacancy (neutral, and +2) or a proton at each O, or a hydride beside each metal atom, relaxed, undid that and relaxed again, and kept any form that was over 0.04 eV lower with no O–O or metal–metal bond. A wider search can still find lower ones. A sputtered or ALD film isn't made so, and its structure may differ.", "known_errors": "At three sites in r²SCAN with a whole hole, a 3×3×3 mesh in place of the four k-points changed the cross-section by 1% on average, and moved the edge and peaks by at most 0.1 eV, though a faint peak can come or go. No larger cell was tried, and no second code has repeated a spectrum.", "lab_check": "Six measured peaks of crystalline β-Ga₂O₃, In₂O₃ and Mg(OH)₂ were compared with our nearest ones. On the scale that we had fixed beforehand, from the highest peaks of ZnO and MgO, r²SCAN's with a whole hole were 1.0 eV off on average, or 30% of the peaks' spacing, which misses our bar of 15%. That matched different peaks of MgO, so after seeing the spectra we set the scale here on ZnO alone. On it the miss is 0.5 eV (15%) with a whole hole in either functional, which is no fresh test. Half a hole does as well on the oxides, but gives no separate first peak in the hydroxide. The heights weren't checked, and we found no measured spectrum of a film like these or of a defect.", "series": "O K edges: oxygen vacancies in amorphous In–Ga–Zn oxide (In:Ga:Zn = 3:2:1)", "cell": {"name": "cell 8, site 129", "atoms_with_no_defect": "In36 Ga24 Zn12 O102", "side_Å": 13.08, "film's_density_g/cm³": 6.15}, "charge": "0", "metals_about_the_vacant_site_in_the_perfect_film": "In3Zn", "atoms_within_4_Å_of_the_defect_or_described_below,_by_their_numbers_in_this_cell,_xyz_in_Å": "the vacant site: 0.00 0.00 0.00; In 26: 0.79 -1.65 -0.45; Zn 60: -1.60 0.06 -1.10; In 13: -0.94 -0.22 1.86; O 84: -2.26 -1.43 0.49; O 155: 1.12 0.70 2.47; O 106: 1.80 -0.96 -2.23; O 81: -1.70 1.83 1.76; O 92: -1.66 2.20 -1.41; O 164: 2.55 -1.59 0.91; In 5: 2.09 2.09 1.22; O 121: -0.81 0.28 -3.09; O 122: -0.67 -2.59 -1.83; O 129: 0.19 -1.85 2.67; O 99: 3.19 0.84 -0.05; Zn 63: -0.11 2.17 -2.73; Zn 66: 1.94 -1.09 2.78; O 142: 0.70 3.52 0.52; Ga 59: -2.08 -2.90 -0.68; In 7: -1.38 3.39 0.29; Ga 55: 0.63 -0.71 -3.61; O 109: 1.70 2.54 -2.23; O 94: -3.14 -0.41 -2.13", "about_this_form": ["In r²SCAN this form's highest filled level lies over the conduction edge or within 0.3 eV of it, so in a larger cell the band may take its electrons."], "O": "atom 122", "is": "the most changed O within 4 Å", "neighbours_(and_how_many_O_each_metal_has)": "Ga at 1.85 Å (4 O), In at 2.19 Å (6 O), In at 2.22 Å (4 O)", "from_the_defect_Å": 3.24, "in_the_perfect_film": "Ga at 1.85 Å (4 O), In at 2.12 Å (5 O), In at 2.25 Å (6 O)", "moved_from_there_Å": 0.1, "initial-state_shift_in_r²SCAN_eV": -0.29, "of_which_the_change_from_the_perfect_film_eV": -0.25, "absorption_in_the_perfect_film": {"cross-section_in_Mb_at_every_0.5_eV_from_528_eV": {"r²SCAN, whole hole": "0.00 0.00 0.00 0.00 0.00 0.02 0.07 0.18 0.39 0.64 0.90 1.00 1.01 0.91 0.72 0.70 0.79 0.80 0.81 0.76 0.70 0.72 0.69 0.57 0.50 0.47 0.42 0.32 0.23 0.22 0.23 0.27 0.33 0.37 0.36 0.35 0.34 0.32 0.29 0.27 0.29", "r²SCAN, half a hole": "0.00 0.00 0.00 0.00 0.01 0.04 0.10 0.22 0.37 0.59 0.84 0.96 0.97 0.90 0.83 0.85 0.92 1.00 1.01 0.91 0.95 1.00 0.88 0.77 0.71 0.64 0.53 0.38 0.31 0.29 0.30 0.35 0.41 0.43 0.42 0.40 0.37 0.33 0.30 0.31 0.34", "LAK, whole hole": "0.00 0.00 0.00 0.00 0.00 0.02 0.07 0.18 0.39 0.64 0.91 0.99 0.99 0.89 0.72 0.71 0.77 0.77 0.77 0.71 0.66 0.69 0.67 0.54 0.48 0.45 0.41 0.32 0.24 0.22 0.23 0.26 0.32 0.37 0.36 0.34 0.33 0.31 0.28 0.27 0.29"}, "peaks_in_eV_(and_Mb)": {"r²SCAN, whole hole": "534.0 (1.01), 537.0 (0.81), 544.6 (0.37)", "r²SCAN, half a hole": "533.8 (0.98), 536.7 (1.03), 538.4 (1.01), 544.4 (0.43)", "LAK, whole hole": "533.9 (0.99), 536.1 (0.78), 538.6 (0.70), 544.7 (0.37)"}, "edge_eV": {"r²SCAN, whole hole": 531.69, "r²SCAN, half a hole": 531.59, "LAK, whole hole": 531.69}, "mean_energy_eV": {"r²SCAN, whole hole": 538.05, "r²SCAN, half a hole": 538.28, "LAK, whole hole": 538.04}}, "absorption_with_the_defect": {"cross-section_in_Mb_at_every_0.5_eV_from_528_eV": {"r²SCAN, whole hole": "0.00 0.00 0.00 0.00 0.02 0.06 0.13 0.22 0.41 0.66 0.82 0.93 0.91 0.80 0.81 0.87 0.84 0.83 0.79 0.70 0.63 0.58 0.53 0.55 0.53 0.43 0.33 0.28 0.27 0.27 0.28 0.32 0.38 0.42 0.40 0.35 0.34 0.31 0.29 0.30 0.33", "r²SCAN, half a hole": "0.00 0.00 0.01 0.03 0.08 0.12 0.18 0.31 0.46 0.55 0.67 0.87 0.96 0.93 0.95 0.99 1.03 1.05 0.96 0.92 0.87 0.76 0.74 0.75 0.66 0.51 0.40 0.36 0.34 0.33 0.36 0.41 0.47 0.47 0.43 0.40 0.36 0.33 0.33 0.35 0.38", "LAK, whole hole": "0.00 0.00 0.00 0.00 0.02 0.07 0.13 0.22 0.42 0.67 0.82 0.93 0.91 0.80 0.81 0.85 0.81 0.79 0.74 0.66 0.61 0.56 0.51 0.52 0.51 0.41 0.33 0.28 0.27 0.26 0.27 0.32 0.38 0.42 0.39 0.35 0.33 0.30 0.29 0.30 0.33"}, "peaks_in_eV_(and_Mb)": {"r²SCAN, whole hole": "533.7 (0.95), 535.6 (0.87), 544.5 (0.42)", "r²SCAN, half a hole": "534.0 (0.96), 536.3 (1.05), 544.2 (0.48)", "LAK, whole hole": "533.7 (0.94), 535.4 (0.86), 544.5 (0.42)"}, "edge_eV": {"r²SCAN, whole hole": 531.6, "r²SCAN, half a hole": 531.29, "LAK, whole hole": 531.59}, "mean_energy_eV": {"r²SCAN, whole hole": 538.1, "r²SCAN, half a hole": 538.21, "LAK, whole hole": 538.08}}, "change_from_the_perfect_film_eV": {"edge": {"r²SCAN, whole hole": -0.1, "r²SCAN, half a hole": -0.3, "LAK, whole hole": -0.1}, "mean energy": {"r²SCAN, whole hole": 0.05, "r²SCAN, half a hole": -0.07, "LAK, whole hole": 0.04}}, "run_times": ["r²SCAN ground state, with core levels and field gradients, in VASP, 2 runs (173 to 174 atoms): 682 to 703 s each on 16 vCPUs (Intel Xeon).", "r²SCAN single point with a core hole, and its absorption at that density, in VASP, 2 runs (173 to 174 atoms): 2,120 to 3,026 s each on 16 vCPUs (AMD EPYC, Intel Xeon).", "r²SCAN single point with half a core hole, and its absorption at that density, in VASP, 2 runs (173 to 174 atoms): 1,581 to 1,688 s each on 16 vCPUs (AMD EPYC, Intel Xeon).", "LAK single point with a core hole, and its absorption at that density, in VASP, 2 runs (173 to 174 atoms): 3,336 to 3,407 s each on 16 vCPUs (AMD EPYC).", "LAK ground state, with core levels and field gradients, in VASP, 2 runs (173 to 174 atoms): 873 to 998 s each on 16 vCPUs (AMD EPYC, Intel Xeon)."]}